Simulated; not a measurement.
{"formula": "Tl3Bi(AsO4)2", "space_group": "P-3m1", "property": "refractive index and optical absorption", "method": {"name": "r²SCAN with spin–orbit coupling, by independent particles, with the shift that would give HSE06's gap without the coupling, and without excitons, local fields or phonons", "program": "dft", "known_error": "In our tests it missed 15 measured gaps of compounds of Tl, Pb or Bi by 0.4 eV on average, mostly too low, and eight refractive indices were 4% too high."}, "notes": ["Each transition is smeared by 0.1 eV, which limits how well an onset is placed.", "The remaining notes are on the crystal's structure and ground state.", "With spin–orbit coupling a gap in r²SCAN is usually too narrow, so it needn't be nearer the real one than the gap without."], "structure": {"cell": {"a": 5.971, "c": 7.891}, "sites": [["Tl", "1a", 0, 0, 0], ["Tl", "2d", "1/3", "2/3", 0.2774], ["Bi", "1b", 0, 0, 0.5], ["As", "2d", "1/3", "2/3", 0.7561], ["O", "2d", "1/3", "2/3", 0.9664], ["O", "6i", 0.1781, 0.8219, 0.6823]], "relaxed_in": "r²SCAN", "starting_structure": "a calculated one from the Alexandria database"}, "values": {"refractive_index_at_long_wavelengths": 2.15, "electronic_permittivity": 4.61, "refractive_index_at_589_nm": 2.24, "refractive_index_at_589_nm_by_polarisation": {"across c": 2.22, "along c": 2.29}, "birefringence_at_long_wavelengths": 0.056, "birefringence_at_589_nm": 0.072, "abbe_number": 16, "onset_of_direct_absorption_at_1_per_μm_eV": 3.71, "onset_above_band_gap_eV": 0.44, "onset_of_direct_absorption_at_10_per_μm_eV": 3.84, "direct_absorption_at_589_nm_per_μm": 0, "efficiency_of_an_ideal_solar_cell_0.5_μm_thick_by_direct_absorption_percent": 0.4}, "ground_state": {"method": "r²SCAN", "program": "dft", "energy_above_hull_meV_per_atom": 58, "magnetic_order": "none"}, "notes_on_the_results": {"notes": ["Every transition is moved up by 0.64 eV, which without the coupling would make the least direct gap 4.07 eV, as in HSE06. The coupling narrows r²SCAN's least direct gap by 0.36 eV, to 3.07 eV, which the shift makes 3.71 eV. It narrows r²SCAN's band gap by 0.49 eV, and the same change turns the 3.76 eV in HSE06 into 3.27 eV.", "Up to 11 eV, the mean ε₂, smoothed by 0.1 eV, has peaks of 4.5 at 4.2 eV, 5.4 at 5.6 eV, 5.0 at 6.8 eV and 5.7 at 8.6 eV.", "Without the coupling, by the same functional and shift, absorption would reach 1 per μm at 4.07 eV, which is 0.31 eV above its band gap of 3.76 eV; the index at 589 nm would be 2.18; the Abbe number would be 19.5; a film's efficiency would be 0.0%.", "The remaining notes are on the crystal's structure and ground state.", "Without spin–orbit coupling, a wide gap in r²SCAN of an oxide of Bi is typically within about 10% of the measured edge of absorption."]}, "run_times": {"this_property": ["r²SCAN single point (14 atoms, 240 k-points): 29 s on 4 vCPUs (Intel Xeon).", "HSE06 single point with band energies (14 atoms, 36 k-points, bands at 4 k-points): 43 s on 16 vCPUs (Intel Xeon).", "r²SCAN+SOC single point with band energies (14 atoms, 36 k-points, with a search for the band edges over many further k-points): 13 s on 16 vCPUs (Intel Xeon).", "r²SCAN+SOC single point with independent-particle optics (14 atoms, 100 k-points, 6,400-point k-mesh for the optics, 232 bands): 22 min on 16 vCPUs (Intel Xeon).", "r²SCAN single point with independent-particle optics (14 atoms, 100 k-points, 6,400-point k-mesh for the optics, 116 bands): 1.8 min on 16 vCPUs (Intel Xeon).", "r²SCAN single point with independent-particle optics (14 atoms, 100 k-points, 116 bands, k·p interpolation between the k-points): 50 s on 4 vCPUs (Intel Xeon).", "Together these used 6.6 vCPU-hours."]}}